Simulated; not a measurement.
{"formula": "MgMn4O8", "space_group": "R-3m", "property": "refractive index and optical absorption", "method": {"name": "r²SCAN+U by independent particles, moved to HSE06's gap, without excitons, local fields, phonons or spin–orbit coupling", "program": "dft", "known_error": "We have no test on magnets, and in our tests on 54 other crystals with direct gaps over 1.2 eV, it missed the refractive index measured below the gap by 3% on average."}, "notes": ["In a magnet one shift for all transitions is crude, and those within an ion's own shell, which colour many such crystals, are missing.", "The onsets share the error of HSE06's gap. In our tests on 44 magnetic insulators of 3d metals, HSE06 missed the measured gap, mostly an edge of absorption, by 0.7 eV on average, and was usually too wide.", "Coordinates of k are in the reciprocal axes of the conventional cell.", "The remaining notes are on the crystal's structure and ground state.", "In our tests on oxides of divalent Mn or Ni, the gap in r²SCAN with a U was mostly too narrow, by up to 1.8 eV.", "r²SCAN+U can choose the wrong magnetic order, or give one to a crystal that really has none."], "structure": {"cell": {"a": 5.785, "c": 15.413}, "sites": [["Mg", "3a", 0, 0, 0], ["Mn", "3b", 0, 0, 0.5], ["Mn", "9e", 0.5, 0, 0], ["O", "6c", 0, 0, 0.2702], ["O", "18h", 0.155, 0.845, 0.6014]], "relaxed_in": "r²SCAN+U (U = 1.7 eV on Mn)", "starting_structure": "a calculated one from the Materials Project"}, "values": {"refractive_index_at_long_wavelengths": 2.24, "electronic_permittivity": 5.0, "refractive_index_at_589_nm": 2.37, "refractive_index_at_589_nm_by_polarisation": {"across c": 2.46, "along c": 2.18}, "birefringence_at_long_wavelengths": 0.238, "birefringence_at_589_nm": 0.275, "abbe_number": null, "onset_of_direct_absorption_at_1_per_μm_eV": 2.96, "onset_above_band_gap_eV": 0.79, "onset_of_direct_absorption_at_10_per_μm_eV": 3.83, "direct_absorption_at_589_nm_per_μm": 0, "efficiency_of_an_ideal_solar_cell_0.5_μm_thick_by_direct_absorption_percent": 3.7}, "ground_state": {"method": "r²SCAN+U", "program": "dft", "energy_above_hull_meV_per_atom": 51, "magnetic_order": "ferrimagnetic"}, "notes_on_the_results": {"notes": ["Every transition is moved up by 0.95 eV, which makes the least direct gap 2.82 eV, as in HSE06. The band gap in HSE06 is 2.17 eV, and without a phonon or the flip of a spin nothing is absorbed between the two.", "The transition across r²SCAN+U's least direct gap, at the zone-boundary point k = (0, 0.5, 1), is forbidden or nearly so: its Kane energy 2|p|²/m is under 0.01 eV. The first transition at that point whose mean Kane energy is 1 eV or more lies 1.08 eV higher.", "The polarisations' onsets lie close together: their spread, from where one reaches 1 per μm to where all do, is 0.08 eV.", "Up to 10 eV, the mean ε₂, smoothed by 0.1 eV, has peaks of 7.5 at 4.9 eV, 5.8 at 6.9 eV and 3.7 at 8.7 eV.", "The mean index rises by 0.1248 from 656 to 486 nm, for an Abbe number of 11.0, which doesn't count, since with the flip of a spin the crystal could absorb some of that light across its band gap.", "Sunlight (AM1.5G) offers 11.1 mA/cm² above the band gap of 2.17 eV, of which a film 500 nm thick on a mirror, with no reflection at its front, absorbs 2.2 by direct transitions. With only the radiative loss of a perfect absorber with that gap, a film's efficiency would be 3.7%."]}, "run_times": {"this_property": ["HSE06 single point with band energies (13 atoms, 4×4×4 k-mesh, bands at 2 k-points, spin-polarised): 33 s on 16 vCPUs (AMD EPYC).", "r²SCAN+U single point with independent-particle optics (13 atoms, 400 k-points, 116 bands, k·p interpolation between the k-points, spin-polarised): 41 s on 16 vCPUs (AMD EPYC).", "r²SCAN+U single point with independent-particle optics (13 atoms, 400 k-points, 1 k-point for the optics, 39 empty bands, spin-polarised): 23 s on 16 vCPUs (AMD EPYC).", "Together these used 26 vCPU-minutes."]}}